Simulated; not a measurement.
{"material": "Cu₃Sn with Ni on 12 of 30 Cu sites", "family": "alloyed compounds of solder joints and wire bonds", "design": {"compound": "Cu3Sn", "pad_additive": "Ni", "pad_percent": 40, "solder_additive": "none", "solder_percent": 30}, "formula": "Cu9Ni6Sn5", "started_from": "a measured structure of the plain compound (Müller and Lidin, Acta Crystallographica B, 2014; Crystallography Open Database 2310774)", "space_group_of_that_start": "Cmcm", "method": "r²SCAN, at 0 K, with the cell and atoms relaxed and without spin–orbit coupling", "check_against_measurements": {"summary": "For plain compounds the change of volume passed its check against diffraction, where differences between two missed by 1.6 percentage points (root mean square, 106 crystals), or 2.1 for those of Fe and Co (19). So did an additive's effect on it in alloys without Fe or Co, missing by 0.8 in 10 series. The heat was compared with calorimetry on 52 crystals, and on 11 additions, whose effects it missed by 3.7 kJ for each mole of atoms, against a bar of 2.5, and the energy above rivals is unchecked.", "properties": {"change of volume": {"bar": "missed, with an error in an additive's effect of 1.01 percentage points in alloys with Fe or Co, the only ones that missed, against a bar of 1 and 1.7 for predicting no change", "least_change_taken_as_resolved": "2.2 percentage points"}, "heat of reaction": {"bar": "missed, with an error in a change of 11 kJ for each mole of atoms, against a bar of 8 and 27 for predicting no change", "least_change_taken_as_resolved": "11.1 kJ/mol of atoms"}}}, "warnings": "The compound is in the lowest of the ordered structures that were tried, which isn't always the one that is known, and it may form only when hot or under pressure. Most measured compounds of Cu, Ni, Fe and Co give out more heat than is calculated, so a positive heat needn't mean that one doesn't form. The rivals are the elements and a list of binary compounds, calculated in the same way, with no solid solutions or ternary compounds. Phonons aren't tested.", "volume_change_on_forming_from_the_solid_elements_percent": -12.39, "heat_of_formation_kJ_per_mole_of_atoms": -7.18, "energy_above_its_rivals_kJ_per_mole_of_atoms": 7.13, "rivals_lowest_mixture_by_shares_of_the_atoms": {"Cu": 0.45, "Ni3Sn2": 0.25, "NiSn": 0.3}, "largest_move_of_an_atom_on_relaxing_angstrom": 0.16, "largest_strain_of_the_cells_shape_percent": 2.6, "passes_the_test_of_stability": true, "test_of_stability": "On relaxing, no atom moves by over 0.6 Å and the cell's shape strains by at most 12%. The crystal also lies at most 5 kJ for each mole of atoms above its rivals, or, if the compound without additives already lies above its own rivals, at most 5 kJ more than that.", "volume_cubic_angstrom_per_atom": 13.312, "density_g_per_cm3": 9.465, "structure_before_relaxing": {"cell_angstrom": [[5.3887, 0.0, 0.0], [0.0, 4.2299, 0.0], [-2.6944, 0.0, 23.3267]], "symbols": ["Cu", "Cu", "Cu", "Cu", "Cu", "Cu", "Cu", "Cu", "Cu", "Cu", "Cu", "Cu", "Ni", "Ni", "Cu", "Ni", "Ni", "Ni", "Ni", "Ni", "Cu", "Cu", "Cu", "Cu", "Ni", "Ni", "Ni", "Ni", "Cu", "Ni", "Sn", "Sn", "Sn", "Sn", "Sn", "Sn", "Sn", "Sn", "Sn", "Sn"], "fractional_positions": [[0.9691, 0.5, 0.9382], [0.0309, 0.0, 0.0618], [0.8696, 0.5, 0.7392], [0.1304, 0.0, 0.2608], [0.7692, 0.5, 0.5384], [0.2308, 0.0, 0.4616], [0.6692, 0.5, 0.3384], [0.3308, 0.0, 0.6616], [0.5686, 0.5, 0.1372], [0.4314, 0.0, 0.8628], [0.7775, 0.5, 0.032], [0.2225, 0.0, 0.968], [0.7455, 0.0, 0.968], [0.2545, 0.5, 0.032], [0.1693, 0.5, 0.8318], [0.8307, 0.0, 0.1682], [0.3375, 0.0, 0.1682], [0.6625, 0.5, 0.8318], [0.0683, 0.5, 0.6314], [0.9317, 0.0, 0.3686], [0.4369, 0.0, 0.3686], [0.5631, 0.5, 0.6314], [0.968, 0.5, 0.432], [0.032, 0.0, 0.568], [0.536, 0.0, 0.568], [0.464, 0.5, 0.432], [0.8673, 0.5, 0.2324], [0.1327, 0.0, 0.7676], [0.6349, 0.0, 0.7676], [0.3651, 0.5, 0.2324], [0.4662, 0.5, 0.9324], [0.5338, 0.0, 0.0676], [0.3662, 0.5, 0.7324], [0.6338, 0.0, 0.2676], [0.2661, 0.5, 0.5322], [0.7339, 0.0, 0.4678], [0.1663, 0.5, 0.3326], [0.8337, 0.0, 0.6674], [0.0668, 0.5, 0.1336], [0.9332, 0.0, 0.8664]]}, "structure_after_relaxing": {"cell_angstrom": [[5.448, 0.0, 0.013], [0.0, 4.2974, 0.0], [-2.6697, 0.0, 22.7374]], "symbols": ["Cu", "Cu", "Cu", "Cu", "Cu", "Cu", "Cu", "Cu", "Cu", "Cu", "Cu", "Cu", "Ni", "Ni", "Cu", "Ni", "Ni", "Ni", "Ni", "Ni", "Cu", "Cu", "Cu", "Cu", "Ni", "Ni", "Ni", "Ni", "Cu", "Ni", "Sn", "Sn", "Sn", "Sn", "Sn", "Sn", "Sn", "Sn", "Sn", "Sn"], "fractional_positions": [[0.97402, 0.5, 0.94016], [0.03101, -0.0, 0.06289], [0.85803, 0.5, 0.73953], [0.13419, -0.0, 0.25859], [0.77882, 0.5, 0.53876], [0.22336, 0.0, 0.4588], [0.66585, 0.5, 0.33829], [0.33741, 0.0, 0.65969], [0.57801, 0.5, 0.14186], [0.4165, -0.0, 0.86156], [0.79425, 0.5, 0.03469], [0.21132, 0.0, 0.96866], [0.73031, 0.0, 0.96681], [0.27216, 0.5, 0.03666], [0.15636, 0.5, 0.83441], [0.84021, -0.0, 0.16394], [0.33727, 0.0, 0.1652], [0.65626, 0.5, 0.83474], [0.07138, 0.5, 0.63388], [0.92795, 0.0, 0.36322], [0.4312, 0.0, 0.36414], [0.57125, 0.5, 0.63369], [0.96509, 0.5, 0.43269], [0.03772, 0.0, 0.56489], [0.5387, -0.0, 0.5644], [0.46478, 0.5, 0.43352], [0.87108, 0.5, 0.23588], [0.12464, 0.0, 0.76559], [0.62375, 0.0, 0.76574], [0.37523, 0.5, 0.23715], [0.47185, 0.5, 0.93582], [0.5347, 0.0, 0.06736], [0.35338, 0.5, 0.73511], [0.63855, 0.0, 0.26106], [0.27917, 0.5, 0.53439], [0.72353, 0.0, 0.46326], [0.16294, 0.5, 0.33386], [0.8419, -0.0, 0.66431], [0.08041, 0.5, 0.14004], [0.91547, -0.0, 0.86476]]}, "additives_sites": "One ordered arrangement, the lowest that the learned potential PET-MAD found on relaxing candidates. It also gave the starting volume.", "unused_percentage": "Where the design's additive is \"none\", nothing is added, and the percentage beside it has no effect.", "run_times": ["search of arrangements with the learned potential PET-MAD (40 atoms): 538 s on 16 vCPUs (Intel Xeon).", "r²SCAN relaxation of the cell (40 atoms): 6,122 s on 16 vCPUs (Intel Xeon).", "r²SCAN relaxation of the cell (40 atoms): 2,125 s on 60 vCPUs (Intel Xeon).", "r²SCAN bands in the DFT code (40 atoms): 176 s on 60 vCPUs (Intel Xeon)."]}